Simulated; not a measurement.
{"formula": "VCrFeSi", "space_group": "F-43m", "property": "Bader charges", "method": {"name": "r²SCAN, with Bader's analysis of the density", "program": "our DFT code", "known_error": "In our tests on over 100 crystals, our DFT code's and VASP's mean charges of an element differed by 0.01 e in the median, and by about 0.3 e at most, in perchlorates, where our DFT code's match a calculation with all the electrons."}, "notes": ["A Bader charge is not an oxidation state: in a salt it's usually smaller, and in an alloy it also counts how the atoms share the space.", "Our own script averages the atoms' charges, and gives any maximum of the density on a bond between two like atoms of a non-metal or metalloid to those atoms.", "Electrons between the atoms, as in an electride, count as an atom's unless the density has a maximum there.", "The remaining notes are on the crystal's structure and ground state.", "r²SCAN puts the magnetic metals Cr, Fe and Co too low in energy beside many of their compounds, so one that has been made can seem unstable, most of all where that element is among its competing phases.", "r²SCAN can give a metal moments that are too large, or that the real one lacks, and can choose the wrong order."], "values": {"mean_charges_e": {"V": 0.89, "Cr": 0.18, "Fe": -0.55, "Si": -0.51}, "mean_basin_volumes_Å3": {"V": 9.3, "Cr": 10.6, "Fe": 12.1, "Si": 13.4}}, "structure": {"cell": {"a": 5.663}, "sites": [["V", "4a", 0, 0, 0], ["Cr", "4c", 0.25, 0.25, 0.25], ["Fe", "4d", 0.75, 0.75, 0.75], ["Si", "4b", 0.5, 0.5, 0.5]], "relaxed_in": "r²SCAN", "starting_structure": "a calculated one from the Open Quantum Materials Database"}, "ground_state": {"method": "r²SCAN", "program": "our DFT code", "energy_above_hull_meV_per_atom": 77, "magnetic_order": "ferrimagnetic"}, "run_times": {"this_property": ["Our DFT code, r²SCAN single point with Bader charges (4 atoms, 17×17×17 k-mesh, spin-polarised): 49 s on 4 vCPUs (AMD EPYC)."]}}